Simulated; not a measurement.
{"subject": "InN with Si on 1.39% of the In sites (4.5×10²⁰ cm⁻³)", "series": ["Dopants on 1.39% of the In sites of InN (4.5×10²⁰ cm⁻³)", "Si on In in InN"], "host": {"name": "InN", "space_group": "P6_3mc", "conventional_vectors_ang": {"a": [1.774, 3.072, 0.0], "b": [1.774, -3.072, 0.0], "c": [0.0, 0.0, -5.722]}, "about": "Its lattice was relaxed beforehand in our DFT code, with r²SCAN.", "conduction_edge_at": "Γ", "valence_edge_at": "Γ"}, "cell": {"about": "One neutral dopant in a periodic cell with the undoped lattice, so the dopants form an ordered array, all of them substitutional, with no pairs, clusters or compensating defects. It doesn't show whether so much can be dissolved, or how much of it would be active in a real sample. In particular, one neutral dopant can't form a negative DX centre by taking another's electron.", "formula": "In71N72Si", "nearest_dopants_apart_ang": 12.3, "vectors_ang": [[0.0, 12.289, 0.0], [-10.642, 6.144, 0.0], [0.0, 0.0, 17.166]]}, "structure": {"method": "r²SCAN in VASP 6.6.1 (our patched build), on a k-mesh of 3×3×3, through Γ, with our own optimiser. PBEsol first relaxed 6 starts with no symmetry in a cell of 72 atoms: the dopant on its site, with its neighbours moved out or in, with a bond broken in either of two ways, and shaken. r²SCAN then relaxed the lowest few there, each with the symmetry that it nearly had, and the best once more with no symmetry and a bond stretched. The lowest, and up to three others that might be lower at this concentration, were then relaxed in this cell. A form with less symmetry is taken only if it's lower by about 0.03 eV. In r²SCAN, a dopant whose valence differs from the replaced atom's began with a moment, and unless one is given lost it, or was lower without it. A hybrid's own relaxation, which wasn't run, might trap a carrier that this leaves free.", "site": "In site, beside 4 N", "point_group": "3m", "keeps_the_site's_symmetry": true, "dopant's_move_ang": 0.01, "bonds_ang": ["N 1.805", "N 1.808", "N 1.808", "N 1.808"], "the_replaced_atom's_bonds_ang": ["N 2.161", "N 2.161", "N 2.161", "N 2.171"], "atoms_near_the_dopant_ang": ["Si 0.000 0.000 0.000", "N 0.000 0.000 1.805", "N 0.000 1.708 -0.592", "N -1.479 -0.854 -0.592", "N 1.479 -0.854 -0.592", "In 0.000 2.015 2.785", "In -1.745 -1.007 2.785", "In 1.745 -1.007 2.785", "In -1.725 -0.996 -2.832", "In 1.725 -0.996 -2.832", "In 0.000 1.992 -2.832", "In -1.758 3.004 -0.010", "In 3.480 0.021 -0.010", "In 1.758 3.004 -0.010", "In -1.722 -3.024 -0.010", "In -3.480 0.021 -0.010", "In 1.722 -3.024 -0.010", "N 0.000 0.000 -3.609", "N -1.770 3.059 2.147", "N 3.534 0.004 2.147", "N 1.770 3.059 2.147", "N -1.764 -3.062 2.147", "N -3.534 0.004 2.147", "N 1.764 -3.062 2.147", "N 3.555 2.053 -0.708", "N 0.000 -4.105 -0.708", "N -3.555 2.053 -0.708"]}, "lattice_strain": {"method": "r²SCAN in VASP 6.6.1 (our patched build): the doped cell's stress, less the undoped cell's and corrected for the plane waves' cutoff and the forces left on its atoms, over the host's stiffness. This is the strain that would free the cell, to first order, averaged over the dopant's orientations. It includes the free carriers' own effect. The bands below are at the undoped lattice, and the gap's further change is the undoped host's under this strain, in r²SCAN.", "known_error": "Against measured lattices, for 17 dopants in Si, Ge, diamond, GaAs, GaSb and two oxides, the median error in the strain over the dopants' density was 0.25 Å³, or 9%, with every sign right, which passed our check. In those oxides, Nb's in SrTiO₃ was 1% too large, and Sn's in In₂O₃ 37% too small. It has no layered host.", "mean_linear_strain_percent": -0.201, "by_axis_percent": {"across c": -0.223, "along c": -0.156}, "linear_strain_over_the_dopants'_density_ang3": -4.51}, "bands": {"method": "Each method is a self-consistent run in VASP 6.6.1 (our patched build) on the structure above, with a Gaussian smearing of 0.08 eV and no spin–orbit coupling. Our own script unfolds its orbitals by projecting them on the host's Bloch states. A doped cell's band edge is where most of the weight of the host's edge state has gone, so the dopant's own states may lie in the gap beyond it. Where the dopant splits degenerate states, an edge or valley is the mean of those that fold onto one k-point of the cell. Changes are from the same cell with no dopant, and an edge's own shift is against the mean potential at the cores of the host's atoms beyond the dopant's neighbours. A share on an atom is that of the weight within all the atoms' spheres. Carriers count as free where over half of their orbital (or 35%, if that gives a whole number of them) lies on the host's few states nearest the edge, or nearly all on its nearest dozen, and the edge itself holds some. Two filled orbitals that share one such state evenly count as one. The plane waves reach 430 eV, with the PAW files In_d_GW, N_GW and Si_GW. The undoped host's Fermi surface for that many carriers comes from fine k-meshes of its primitive cell, in the same method, at 0 K, and gives the rigid bands' values. The unfolded band's shift and slope at one pair of k-points then give the values with the dopant, and those with the same carriers in a uniform background in its place. Those points lie away from the array's Bragg planes, on HSE06's surface for the nearest of 0.5, 1, 2 or 3 carriers in the cell. An ordered array also slows an orbital just by mixing in the host's states that it folds nearby, as a random alloy wouldn't. So the slope is divided by that which the same mixture of up to 14 of the nearest would have in the rigid bands. The Fermi level and the edges keep the array's repulsion between those states, except among nearly level ones, whose mean is taken. The optical mass is ne²/ε₀ωp², with ωp unscreened, so a measured plasma edge lies lower by about √ε∞. It has no enhancement by phonons. None of these functionals has the carriers' dynamical screening, which narrows a real doped crystal's gap, and only the hybrid has part of their exchange. The absorption edge is the lowest vertical transition that the carriers don't block, whether or not it's allowed, with no excitons or band tails. The band that holds no carriers is taken to shift as its edge does. The array folds host states near the conduction edge onto each other, and the dopant's self-consistent potential mixes them. The scattering potential is the root-mean-square matrix element between those that first become nearly level, about 0.90 eV from the edge and 0.37 Å⁻¹ apart, times the cell's volume. Where a second band is nearly level at the same wavevector, the mean includes the element with it too, which may be zero by symmetry. In the Born approximation the rate of scattering between them goes as its square. It isn't a mobility, and says nothing of scattering between other states. It's left out where the dopant mixes them strongly with further levels.", "known_error": "The masses missed our check against measured plasma energies: for 10 pairs of host and dopant, HSE06's median error was 32%, and the meta-GGAs' 19 to 34%. In HSE06, Mo in In₂O₃ got no mass, and counts as a miss. P in Ge was within 1%, Sn in In₂O₃ about 10% too light, C in GaAs 45% too heavy, and Nb in SrTiO₃ 65% too light. Two labs' masses for Al in ZnO themselves differ by a factor of 1.8. The rise of the absorption edge, or of the Fermi level over the valence edge, missed our check: for 10 donors in oxides and GaN, HSE06's was always above the measured one, by a median of 0.24 eV, or 82%, and the meta-GGAs' by 0.23 to 0.29 eV. It had the right order in 39 of the 41 pairs of one lab's samples that differ by over 0.05 eV. The gap's narrowing by carriers missed our check: for Si in β-Ga₂O₃ and Zn in GaAs, HSE06 gave only about 12% of that inferred from measurements, and the meta-GGAs about 5%. In our tests on F in ZnO and Al in Si, a cutoff of 620 eV with finer grids moved the meta-GGAs' change of gap, Fermi level and mass by at most 1%. For Al in 54 atoms of Si, a finer k-mesh moved HSE06's by 3%, 1% and under 1%. The array's shape matters. For 147 dopants in two shapes of cell, scaled to one concentration, r²SCAN's change of gap differed by a median of 0.012 eV (28% of it), and for one in ten by over 0.04 eV, or more than its own size. Between two shapes of cell, for 120 donors and acceptors in r²SCAN, the dopant's effect on the Fermi level differed by a median of 0.006 eV (2% of its depth), and for one in ten by over 0.04 eV (9%). Its effect on the mass differed by under 4% of the mass for nine in ten.", "r²SCAN, a meta-GGA": {"k_mesh": "3×3×3, through Γ", "spin": "It was run without spin.", "outcome": "Each dopant gives 1 free electron to the host's conduction band, or 4.5×10²⁰ cm⁻³.", "undoped_gap_eV": 0.068, "conduction_edge": {"note": "It isn't well defined, since this method nearly closes the host's gap, so that it mixes with a valence state of the same symmetry."}, "valence_edge": {"shift_eV": -0.025, "weight_kept_percent": 96, "on_the_dopant_percent": 0.1, "split_between": [{"shift_eV": -0.296, "weight_percent": 8}, {"shift_eV": 0.001, "weight_percent": 87}]}, "free_electrons": {"with_the_dopant": {"fermi_level_above_the_valence_edge_eV": 1.312, "absorption_edge's_rise_eV": 1.343, "optical_mass_in_electron_masses": 0.335, "unscreened_plasma_energy_eV": 1.35}, "undoped_in_a_uniform_background": {"fermi_level_above_the_conduction_edge_eV": 1.255, "absorption_edge's_rise_eV": 1.346, "optical_mass_in_electron_masses": 0.333, "unscreened_plasma_energy_eV": 1.36}, "undoped_with_rigid_bands": {"fermi_level_above_the_conduction_edge_eV": 1.253, "absorption_edge's_rise_eV": 1.353, "optical_mass_in_electron_masses": 0.333, "optical_mass_by_axis": {"across c": 0.344, "along c": 0.314}, "unscreened_plasma_energy_eV": 1.36, "states_at_the_fermi_level_per_eV_cm3": 1.1e+21}, "rigid_bands'_change_with_spin_orbit_coupling": {"fermi_level's_depth_eV": -0.003, "optical_mass_percent": 0}}, "band_at_the_fermi_surface": {"slope_over_the_undoped_band's": 0.99, "with_only_the_seven_nearest_put_down_to_the_array": 0.99, "with_the_array's_own_slowing": 0.99, "weight_kept_percent": 98, "on_the_dopant_percent": 0.3, "on_the_replaced_atom_when_undoped_percent": 0.6}}, "TASK, a meta-GGA made for band gaps": {"k_mesh": "3×3×3, through Γ", "spin": "It was run without spin.", "outcome": "Each dopant gives 1 free electron to the host's conduction band, or 4.5×10²⁰ cm⁻³.", "undoped_gap_eV": 0.585, "gap_change_eV": -0.009, "conduction_edge": {"shift_eV": -0.036, "weight_kept_percent": 99, "on_the_dopant_percent": 0.4}, "valence_edge": {"shift_eV": -0.026, "weight_kept_percent": 96, "on_the_dopant_percent": 0.1, "split_between": [{"shift_eV": -0.311, "weight_percent": 9}, {"shift_eV": 0.003, "weight_percent": 87}]}, "free_electrons": {"with_the_dopant": {"fermi_level_above_the_conduction_edge_eV": 1.164, "fermi_level_above_the_valence_edge_eV": 1.74, "absorption_edge's_rise_eV": 1.258, "optical_mass_in_electron_masses": 0.309, "unscreened_plasma_energy_eV": 1.41}, "undoped_in_a_uniform_background": {"gap_change_eV": -0.024, "fermi_level_above_the_conduction_edge_eV": 1.181, "absorption_edge's_rise_eV": 1.259, "optical_mass_in_electron_masses": 0.307, "unscreened_plasma_energy_eV": 1.41}, "undoped_with_rigid_bands": {"fermi_level_above_the_conduction_edge_eV": 1.173, "absorption_edge's_rise_eV": 1.275, "optical_mass_in_electron_masses": 0.307, "optical_mass_by_axis": {"across c": 0.317, "along c": 0.288}, "unscreened_plasma_energy_eV": 1.41, "states_at_the_fermi_level_per_eV_cm3": 9.7e+20}}, "band_at_the_fermi_surface": {"slope_over_the_undoped_band's": 0.99, "with_only_the_seven_nearest_put_down_to_the_array": 0.99, "with_the_array's_own_slowing": 0.99, "weight_kept_percent": 98, "on_the_dopant_percent": 0.3, "on_the_replaced_atom_when_undoped_percent": 0.5}, "scattering_potential_for_electrons_eV_ang3": 17.0}, "LAK, a meta-GGA made for gaps and bonding": {"k_mesh": "3×3×3, through Γ", "spin": "It was run without spin.", "outcome": "Each dopant gives 1 free electron to the host's conduction band, or 4.5×10²⁰ cm⁻³.", "undoped_gap_eV": 0.345, "gap_change_eV": -0.005, "conduction_edge": {"shift_eV": -0.027, "weight_kept_percent": 99, "on_the_dopant_percent": 0.4}, "valence_edge": {"shift_eV": -0.022, "weight_kept_percent": 96, "on_the_dopant_percent": 0.1, "split_between": [{"shift_eV": -0.29, "weight_percent": 9}, {"shift_eV": 0.005, "weight_percent": 87}]}, "free_electrons": {"with_the_dopant": {"fermi_level_above_the_conduction_edge_eV": 1.168, "fermi_level_above_the_valence_edge_eV": 1.509, "absorption_edge's_rise_eV": 1.261, "optical_mass_in_electron_masses": 0.327, "unscreened_plasma_energy_eV": 1.37}, "undoped_in_a_uniform_background": {"gap_change_eV": -0.009, "fermi_level_above_the_conduction_edge_eV": 1.181, "absorption_edge's_rise_eV": 1.269, "optical_mass_in_electron_masses": 0.324, "unscreened_plasma_energy_eV": 1.38}, "undoped_with_rigid_bands": {"fermi_level_above_the_conduction_edge_eV": 1.178, "absorption_edge's_rise_eV": 1.274, "optical_mass_in_electron_masses": 0.324, "optical_mass_by_axis": {"across c": 0.334, "along c": 0.307}, "unscreened_plasma_energy_eV": 1.38, "states_at_the_fermi_level_per_eV_cm3": 1e+21}}, "band_at_the_fermi_surface": {"slope_over_the_undoped_band's": 0.99, "with_only_the_seven_nearest_put_down_to_the_array": 0.99, "with_the_array's_own_slowing": 0.99, "weight_kept_percent": 98, "on_the_dopant_percent": 0.3, "on_the_replaced_atom_when_undoped_percent": 0.6}, "scattering_potential_for_electrons_eV_ang3": 18.0}, "no_result": {"HSE06": "It wasn't run in this cell."}, "agreement": "The methods agree on the number of free carriers. At the undoped lattice the gap changes by no more than 0.01 eV in TASK and LAK. Against the rigid bands', the optical mass changes by no more than 8% in r²SCAN, TASK and LAK."}, "run_times": ["PBEsol relaxation of a doped cell in VASP, 6 runs (72 atoms): 239 to 703 s each on 8 vCPUs (AMD EPYC, Intel Xeon).", "r²SCAN relaxation of a doped cell in VASP, 3 runs (72 to 144 atoms): 1,810 to 14,162 s each on 32 vCPUs (AMD EPYC).", "r²SCAN bands of the doped cell in VASP (144 atoms): 5,296 s on 32 vCPUs (AMD EPYC).", "r²SCAN bands of the undoped cell in VASP (144 atoms): 5,051 s on 32 vCPUs (Intel Xeon).", "r²SCAN bands of the undoped cell with carriers in a uniform background in VASP (144 atoms): 3,722 s on 32 vCPUs (AMD EPYC).", "TASK bands of the doped cell in VASP (144 atoms): 3,379 s on 32 vCPUs (AMD EPYC).", "TASK bands of the undoped cell in VASP (144 atoms): 4,731 s on 32 vCPUs (AMD EPYC).", "TASK bands of the undoped cell with carriers in a uniform background in VASP (144 atoms): 4,685 s on 32 vCPUs (AMD EPYC).", "LAK bands of the doped cell in VASP (144 atoms): 4,805 s on 32 vCPUs (Intel Xeon).", "LAK bands of the undoped cell in VASP (144 atoms): 4,636 s on 32 vCPUs (AMD EPYC).", "LAK bands of the undoped cell with carriers in a uniform background in VASP (144 atoms): 4,117 s on 32 vCPUs (Intel Xeon).", "r²SCAN stress of the doped cell in VASP (144 atoms): 16,905 s on 32 vCPUs (AMD EPYC).", "r²SCAN stress of the undoped cell in VASP (144 atoms): 5,098 s on 32 vCPUs (AMD EPYC)."]}